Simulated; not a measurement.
{"formula": "AgGeSbO5", "space_group": "C2/c", "property": "point defect", "of": {"defect": "Ge vacancy"}, "method": {"name": "HSE06 supercell at one k-point, with the atoms held where r²SCAN left them after a search in PBEsol, and corrected for its size", "program": "VASP 6.6.1, with our DFT code for the band gap and the permittivities, and pydefect 0.10.1 for the correction"}, "notes": ["Charges from +2 to −4 were calculated, in a supercell of 80 atoms whose images lie 10.3 Å apart. There, at one mean-value k-point, away from Γ, VASP relaxed 49 defect structures with PBEsol, and then, with r²SCAN, the best at each charge that the defect held. A relaxation stops, often at its first step in the second functional, once it is predicted to gain under 4 meV more in the first or 8 meV in the second, and that gain is counted. One that runs out of steps may have up to 50 meV left. The size correction (after Kumagai and Oba) uses a static permittivity of 9.2 to 12.0 by axis.", "Each charge's spin was chosen at a k-point that splits degenerate levels, and in PBEsol unless another came close there, so a higher one may be the true one. Only the nearest neighbours are listed, so longer bonds may be left out.", "The remaining notes are on the crystal's structure and ground state.", "r²SCAN puts Cu's and Ag's filled d levels too high, so such a compound's gap is typically 0.8 to 1.5 eV too narrow, and can close."], "caution": "Some of these results are doubtful; see the notes after them.", "structure": {"cell": {"a": 6.84, "b": 8.999, "c": 7.301, "beta": 115.1}, "sites": [["Ag", "4e", 0, 0.3361, 0.25], ["Ge", "4e", 0, 0.6876, 0.25], ["Sb", "4a", 0, 0, 0], ["O", "4e", 0, 0.0754, 0.25], ["O", "8f", 0.1061, 0.2003, 0.6164], ["O", "8f", 0.1964, 0.4319, 0.9195]], "relaxed_in": "r²SCAN", "starting_structure": "a calculated one from the Alexandria database"}, "values": {"host_band_gap_eV": 2.1, "stable_charges": [1, -1, -2, -3], "further_charges_may_be_stable": true, "transition_levels": [{"charges": "+1/-1", "above_valence_band_eV": 0.51, "below_conduction_band_eV": 1.59}, {"charges": "-1/-2", "above_valence_band_eV": 1.57, "below_conduction_band_eV": 0.54}, {"charges": "-2/-3", "above_valence_band_eV": 1.9, "below_conduction_band_eV": 0.21}]}, "ground_state": {"method": "r²SCAN", "program": "our DFT code", "energy_above_hull_meV_per_atom": 17, "magnetic_order": "none"}, "notes_on_the_results": {"notes": ["VASP then ran HSE06 on five of the defect's structures and on the perfect cell, with the atoms held. Those are the states that were stable in r²SCAN or might become so, and the hybrid hasn't tested any other charge. The valence-band top is the perfect cell's highest level, moved by r²SCAN's step from its k-point to the true top, and the gap of 2.1 eV is HSE06's by our DFT code. These values leave out spin–orbit coupling, which narrows the ground state's gap by 0.05 eV.", "As the Fermi level rises through the gap, the defect's charge goes from +1 to −1, then −2, then −3. (+1/−1) lies 0.51 eV above the valence-band top and 1.59 eV below the conduction-band bottom. It takes more than one electron at once, but there the charge 0 lies 0.03 eV higher, so near that a negative U isn't shown. (−1/−2) lies 1.57 eV above the valence-band top and 0.54 eV below the conduction-band bottom. (−2/−3) lies 1.90 eV above the valence-band top and 0.21 eV below the conduction-band bottom.", "Counting from the valence-band top, the study from r²SCAN's energies, in the same gap, has (+1/−1) unsettled at 0.42 eV; (−1/−2) at 1.70 eV. Not all of that study's levels are settled.", "At a charge of −3, with one unpaired electron and 73% of the atoms' spin on one Ag and two O, one Ag atom nearby moves 1.3 Å towards the site, and then has 4 O at 2.17 to 2.60 Å, while one other Ag atom moves 1.3 Å towards the site. At a charge of −2, with two unpaired electrons and 86% of the atoms' spin on four Ag and four O, one Ag atom nearby moves 1.3 Å towards the site, and then has 4 O at 2.14 to 2.57 Å, while one other Ag atom moves 1.3 Å towards the site. At a charge of −1, with three unpaired electrons, one Ag atom nearby moves 1.3 Å towards the site, and then has 4 O at 2.14 to 2.57 Å, while one other Ag atom moves 1.3 Å towards the site. At a charge of +1, with one unpaired electron and 79% of the atoms' spin on four O and three Ag, one O atom nearby moves 1.6 Å, and then has 1 O at 1.39 Å.", "At a charge of 0, HSE06 leaves a force of 1.3 eV/Å, net of any in the perfect cell, on an atom of a localised state that misses being stable by 0.03 eV, so that state might gain up to some tenths of an eV by relaxing.", "At a charge of −2 or above, the vacancy's holes can bond the anions around it in many ways. So further starting structures brought those anions together, or moved one towards the empty site. The most promising new structures, if any, were also relaxed in r²SCAN, and count where it finds them clearly lower. A still lower one isn't ruled out. That near the conduction-band bottom, and at so high a charge, (−2/−3) may not lie in the gap at all, given the error of the correction for the cell's size."], "on_the_method": {"known_error": "This sort of defect wasn't checked systematically, but donors' levels deeper than 0.1 eV were 0.3 eV from measured ones on average, and anion vacancies' 0.5 eV."}}, "run_times": {"this_property": ["Our DFT code, r²SCAN single point (16 atoms, 48 k-points): 9 s on 4 vCPUs (Intel Xeon).", "Our DFT code, HSE06 single point with band energies (16 atoms, 84 k-points, bands at 2 k-points): 87 s on 16 vCPUs (AMD EPYC).", "Our DFT code, r²SCAN single point with band energies (16 atoms, 100 k-points, bands at 4 k-points): 13 s on 4 vCPUs (Intel Xeon).", "Our DFT code, r²SCAN DFPT Γ-point phonons, permittivity and Born charges with their ground state (16 atoms, 120 k-points, further k-points of its own for the field's response): 1.9 min on 16 vCPUs (AMD EPYC).", "pydefect, finite-size charge corrections, 45 runs: 2 to 4 s each on 4 vCPUs, summing to 1.8 min.", "Its runs, timed or not, include those on the perfect crystal, and the semilocal search for the defect's structures."]}}